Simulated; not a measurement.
{"formula": "MnRu", "space_group": "Pm-3m", "property": "surface energy and work function", "of": {"face": "(1 1 0)", "termination": "MnRu, with MnRu at 2.12 Å beneath it as cut"}, "method": {"name": "r²SCAN on a slab", "program": "dft", "known_error": "In our r²SCAN tests on four faces of Fe and Ni, work functions were 0.25 to 1.0 eV too low, and Fe's mean surface energy matched measurement; other magnets' are untested."}, "notes": ["The slab was started in the crystal's magnetic order, and no other was tried at the face.", "The surface stress is rough: in our test on one face of a metal, it went from 0.8 to 1.9 N/m with the mesh and the thickness.", "The moments are sizes, for each element's outermost atoms, however deep those lie. Each is within a sphere whose radius is about 0.4 of its atom's shortest bond, so a change in that bond at the face changes the value by that alone.", "The cut breaks 31.6 Mn–Ru (2.59 Å), 15.8 Mn–Mn (2.99 Å) and 15.8 Ru–Ru (2.99 Å) bonds per nm², for the two new faces together.", "The slab is bare and stoichiometric. A learned potential (PET-OMat) chose its cut and starting positions, from which r²SCAN relaxed it. A reconstruction may have been missed, and no other thickness was tried.", "The remaining notes are on the crystal's structure and ground state.", "r²SCAN can give a metal moments that are too large, or that the real one lacks, and can choose the wrong order.", "r²SCAN's large moments on Mn made several metals' volumes over 5% too large in our tests."], "values": {"surface_energy_J_per_m2": 2.46, "work_function_eV": 4.4, "tensile_surface_stress_averaged_over_directions_N_per_m": 1.4, "outer_atoms_move_out_from_slab_middle_A": {"Mn": 0.1, "Ru": -0.16}, "moment_within_spheres_of_topmost_atoms_μB": {"Mn": 3.83}, "their_moment_within_spheres_in_the_crystal_μB": {"Mn": 3.41}}, "structure": {"cell": {"a": 2.994}, "sites": [["Mn", "1a", 0, 0, 0], ["Ru", "1b", 0.5, 0.5, 0.5]], "relaxed_in": "r²SCAN", "starting_structure": "a calculated one from the Open Quantum Materials Database", "slab": {"atoms": 14, "thickness_A": 14.8, "surface_cell": {"a": 2.99, "b": 4.23, "gamma": 90.0}}}, "ground_state": {"method": "r²SCAN", "program": "dft", "energy_above_hull_meV_per_atom": 0, "magnetic_order": "ferromagnetic"}, "run_times": {"this_property": ["The learned potential PET-OMat, first guess at the structure, which DFT may not use (2 atoms): 6 s on 4 vCPUs (AMD EPYC).", "The learned potential PET-OMat, screening and relaxations of candidate slabs, 3 runs (at most 96 atoms): from 15 s (1 face) to 53 s (7 faces) on 16 vCPUs, summing to 86 s.", "r²SCAN relaxation in a fixed cell, 4 runs (spin-polarised, cell with vacuum): from 23 s (14 atoms, 117 k-points, 6 steps) to 94 s (14 atoms, 81 k-points, 5 steps) on 16 vCPUs, summing to 4.1 min.", "r²SCAN single point, 4 runs (spin-polarised, cell with vacuum): from 28 s (14 atoms, 247 k-points) to 2.2 min (28 atoms, 104 k-points) on 16 vCPUs (Intel Xeon), summing to 4.0 min.", "r²SCAN single point, 4 runs (spin-polarised): from 17 s (2 atoms, 7,942 k-points) to 96 s (4 atoms, 3,952 k-points) on 4 vCPUs (Intel Xeon), summing to 3.6 min.", "Together these used 2.8 vCPU-hours.", "These runs were for 4 cuts of its faces together."]}}